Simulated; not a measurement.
{"series": "Wet etching of SiF₃–Si(SiH₃)(GeH₃)₂, with 3 further water molecules", "what_changes": "the etchant", "about": "These values are gathered from the members' own records, and the series may have further members that aren't given here. A pair of members is compared in the methods that have both. The methods disagree on it if two put it in opposite orders, each by more than any stated margin, and it's otherwise too close to tell if one is within that margin. Signs are counted likewise. A percentage is null where the mean size is within the margin. Agreement between methods doesn't show that they're right.", "quantities": [{"quantity": "the free-energy barrier at 25 °C, in kJ/mol, as the largest rise from the separate reactants, their complex or an intermediate", "methods_and_checks": ["Each cluster is a free molecule, whose name gives the bond that breaks after a dash, or as atoms 1 and 2 of its SMILES, and one step's rate isn't a film's etch rate. The functionals' values are def2-TZVPD single points by PySCF 2.15.1, in SMD water unless another continuum is named, on B3LYP-D4's structures, which a learned potential proposed, and with B3LYP-D4's vibrations. Any CCSD(T) is Psi4 1.11's DLPNO, with MP2's correction to the basis limit and ωB97M-V's solvation. The separate reactants are the cluster alone, and the etchant with its waters, each at 1 mol/L but for water, which is pure. Every method's barrier is along the path whose top is the lowest found by ωB97M-V, though it may start from a minimum beside that path, and every method's highest free energy is on that same path, which needn't be the lowest by the other methods. These calculations missed their check against measurements. ωB97M-V's barriers are 13 kJ/mol (17%) off on average for molecules in water, and order 49 of 53 clearly different pairs rightly, but its differences are about as far off as the measured ones are large. Against films' etch rates it's 27 kJ/mol (30%) off for Si, Ge and their compounds, and 44 (54%) too low for metals' oxides. It orders only 24 of 35 clear pairs of films rightly, and wrongly makes nitride faster than silica in dilute HF, and Ge slower than Si in H₂O₂.", {"for": ["OH⁻"], "about": "Water's own path also runs in such a bath, so a barrier above water's doesn't mean that this etchant slows the step."}, {"for": ["H₂O₂, as an oxidant", "HO₂⁻, as an oxidant", "peracetic acid, as an oxidant"], "about": "In our oxidations by peroxides, ωB97M-V is on average 14 kJ/mol (about 12% of the barrier) above CCSD(T) at 100 highest saddles whose O–O is over 1.7 Å, by up to 49, but on average level with it at 292 shorter ones. So a barrier with a long O–O is probably too high, and its choice between two mechanisms with unlike O–O lengths is unreliable."}, {"for": ["H₂O₂, as an oxidant", "HO₂⁻, as an oxidant", "peracetic acid, as an oxidant"], "about": "The products' complex is the lowest oxidised form that was found, which may lie further steps beyond the last saddle."}], "members": [{"member": "water", "note": "Associative.", "ωB97M-V": 73.1, "PBE0-D3(BJ)": 71.3, "r²SCAN-D4": 66.4, "LC-ωPBE-D3(BJ)": 91.8, "ωB97M-V in C-PCM": 86.2}, {"member": "OH⁻", "note": "Associative.", "ωB97M-V": 49.3, "PBE0-D3(BJ)": 42.9, "r²SCAN-D4": 40.6, "LC-ωPBE-D3(BJ)": 65.5, "ωB97M-V in C-PCM": 46.0}, {"member": "HF", "note": "Associative. Its record lists a doubt.", "ωB97M-V": 83.3, "PBE0-D3(BJ)": 86.3, "r²SCAN-D4": 77.1, "LC-ωPBE-D3(BJ)": 104.8, "ωB97M-V in C-PCM": 94.2}, {"member": "F⁻", "note": "Associative.", "ωB97M-V": 47.8, "PBE0-D3(BJ)": 49.4, "r²SCAN-D4": 40.1, "LC-ωPBE-D3(BJ)": 68.2, "ωB97M-V in C-PCM": 49.5}, {"member": "HF₂⁻", "note": "Associative. Its record lists a doubt.", "ωB97M-V": 31.7, "PBE0-D3(BJ)": 40.0, "r²SCAN-D4": 29.3, "LC-ωPBE-D3(BJ)": 58.2, "ωB97M-V in C-PCM": 40.9}, {"member": "H₂O₂, as an oxidant", "note": "Oxidation in several steps. Its record lists a doubt.", "ωB97M-V": 65.1, "PBE0-D3(BJ)": 47.3, "r²SCAN-D4": 30.0, "LC-ωPBE-D3(BJ)": 85.3, "ωB97M-V in C-PCM": 76.3}, {"member": "HO₂⁻, as an oxidant", "note": "Oxidation in several steps.", "ωB97M-V": 39.4, "PBE0-D3(BJ)": 42.9, "r²SCAN-D4": 36.1, "LC-ωPBE-D3(BJ)": 58.5, "ωB97M-V in C-PCM": 38.6}, {"member": "peracetic acid, as an oxidant", "note": "Oxidation in several steps.", "ωB97M-V": 41.5, "PBE0-D3(BJ)": 39.4, "r²SCAN-D4": 31.0, "LC-ωPBE-D3(BJ)": 57.4, "ωB97M-V in C-PCM": 50.5}], "agreement": {"margin": 4.0, "all methods": {"on_each_member's_sign": {"agree": 8, "disagree": 0}, "on_each_pair's_order": {"agree": 14, "disagree": 5, "too_close_to_tell": 9}}, "PBE0-D3(BJ) against ωB97M-V": {"on_each_member's_sign": {"agree": 8, "disagree": 0}, "on_each_pair's_order": {"agree": 20, "disagree": 0, "too_close_to_tell": 8}, "mean_difference": -1.46, "mean_absolute_difference_as_percent_of_the_mean_size": 10.3, "mean_absolute_difference_in_changes_between_members_as_percent_of_their_mean_size": 41.7}, "r²SCAN-D4 against ωB97M-V": {"on_each_member's_sign": {"agree": 8, "disagree": 0}, "on_each_pair's_order": {"agree": 19, "disagree": 3, "too_close_to_tell": 6}, "mean_difference": -10.1, "mean_absolute_difference_as_percent_of_the_mean_size": 18.7, "mean_absolute_difference_in_changes_between_members_as_percent_of_their_mean_size": 45.4}, "LC-ωPBE-D3(BJ) against ωB97M-V": {"on_each_member's_sign": {"agree": 8, "disagree": 0}, "on_each_pair's_order": {"agree": 24, "disagree": 0, "too_close_to_tell": 4}, "mean_difference": 19.8, "mean_absolute_difference_as_percent_of_the_mean_size": 36.8, "mean_absolute_difference_in_changes_between_members_as_percent_of_their_mean_size": 17.8}, "ωB97M-V in C-PCM against ωB97M-V": {"on_each_member's_sign": {"agree": 8, "disagree": 0}, "on_each_pair's_order": {"agree": 23, "disagree": 1, "too_close_to_tell": 4}, "mean_difference": 6.38, "mean_absolute_difference_as_percent_of_the_mean_size": 13.7, "mean_absolute_difference_in_changes_between_members_as_percent_of_their_mean_size": 33.7}}}, {"quantity": "the path's highest free energy above the separate reactants at 25 °C, in kJ/mol", "methods_and_checks": ["Each cluster is a free molecule, whose name gives the bond that breaks after a dash, or as atoms 1 and 2 of its SMILES, and one step's rate isn't a film's etch rate. The functionals' values are def2-TZVPD single points by PySCF 2.15.1, in SMD water unless another continuum is named, on B3LYP-D4's structures, which a learned potential proposed, and with B3LYP-D4's vibrations. Any CCSD(T) is Psi4 1.11's DLPNO, with MP2's correction to the basis limit and ωB97M-V's solvation. The separate reactants are the cluster alone, and the etchant with its waters, each at 1 mol/L but for water, which is pure. Every method's barrier is along the path whose top is the lowest found by ωB97M-V, though it may start from a minimum beside that path, and every method's highest free energy is on that same path, which needn't be the lowest by the other methods. These calculations missed their check against measurements. ωB97M-V's barriers are 13 kJ/mol (17%) off on average for molecules in water, and order 49 of 53 clearly different pairs rightly, but its differences are about as far off as the measured ones are large. Against films' etch rates it's 27 kJ/mol (30%) off for Si, Ge and their compounds, and 44 (54%) too low for metals' oxides. It orders only 24 of 35 clear pairs of films rightly, and wrongly makes nitride faster than silica in dilute HF, and Ge slower than Si in H₂O₂.", {"for": ["OH⁻"], "about": "Water's own path also runs in such a bath, so a barrier above water's doesn't mean that this etchant slows the step."}, {"for": ["H₂O₂, as an oxidant", "HO₂⁻, as an oxidant", "peracetic acid, as an oxidant"], "about": "In our oxidations by peroxides, ωB97M-V is on average 14 kJ/mol (about 12% of the barrier) above CCSD(T) at 100 highest saddles whose O–O is over 1.7 Å, by up to 49, but on average level with it at 292 shorter ones. So a barrier with a long O–O is probably too high, and its choice between two mechanisms with unlike O–O lengths is unreliable."}, {"for": ["H₂O₂, as an oxidant", "HO₂⁻, as an oxidant", "peracetic acid, as an oxidant"], "about": "The products' complex is the lowest oxidised form that was found, which may lie further steps beyond the last saddle."}], "members": [{"member": "water", "ωB97M-V": 73.1, "PBE0-D3(BJ)": 71.3, "r²SCAN-D4": 66.4, "LC-ωPBE-D3(BJ)": 91.8, "ωB97M-V in C-PCM": 86.2}, {"member": "OH⁻", "ωB97M-V": 35.9, "PBE0-D3(BJ)": 40.3, "r²SCAN-D4": 34.9, "LC-ωPBE-D3(BJ)": 40.2, "ωB97M-V in C-PCM": 44.5}, {"member": "HF", "ωB97M-V": 83.3, "PBE0-D3(BJ)": 86.3, "r²SCAN-D4": 77.1, "LC-ωPBE-D3(BJ)": 104.8, "ωB97M-V in C-PCM": 94.2}, {"member": "F⁻", "ωB97M-V": 27.8, "PBE0-D3(BJ)": 35.3, "r²SCAN-D4": 28.0, "LC-ωPBE-D3(BJ)": 48.3, "ωB97M-V in C-PCM": 33.9}, {"member": "HF₂⁻", "ωB97M-V": 28.0, "PBE0-D3(BJ)": 38.4, "r²SCAN-D4": 26.3, "LC-ωPBE-D3(BJ)": 58.2, "ωB97M-V in C-PCM": 33.0}, {"member": "H₂O₂, as an oxidant", "ωB97M-V": 65.1, "PBE0-D3(BJ)": 47.3, "r²SCAN-D4": 30.0, "LC-ωPBE-D3(BJ)": 85.3, "ωB97M-V in C-PCM": 76.3}, {"member": "HO₂⁻, as an oxidant", "ωB97M-V": 37.6, "PBE0-D3(BJ)": 42.9, "r²SCAN-D4": 36.1, "LC-ωPBE-D3(BJ)": 43.7, "ωB97M-V in C-PCM": 38.6}, {"member": "peracetic acid, as an oxidant", "ωB97M-V": 41.5, "PBE0-D3(BJ)": 39.4, "r²SCAN-D4": 31.0, "LC-ωPBE-D3(BJ)": 57.4, "ωB97M-V in C-PCM": 50.5}], "agreement": {"margin": 4.0, "all methods": {"on_each_member's_sign": {"agree": 8, "disagree": 0}, "on_each_pair's_order": {"agree": 13, "disagree": 7, "too_close_to_tell": 8}}, "PBE0-D3(BJ) against ωB97M-V": {"on_each_member's_sign": {"agree": 8, "disagree": 0}, "on_each_pair's_order": {"agree": 22, "disagree": 0, "too_close_to_tell": 6}, "mean_difference": 1.11, "mean_absolute_difference_as_percent_of_the_mean_size": 13.3, "mean_absolute_difference_in_changes_between_members_as_percent_of_their_mean_size": 38.0}, "r²SCAN-D4 against ωB97M-V": {"on_each_member's_sign": {"agree": 8, "disagree": 0}, "on_each_pair's_order": {"agree": 18, "disagree": 2, "too_close_to_tell": 8}, "mean_difference": -7.81, "mean_absolute_difference_as_percent_of_the_mean_size": 16.0, "mean_absolute_difference_in_changes_between_members_as_percent_of_their_mean_size": 44.6}, "LC-ωPBE-D3(BJ) against ωB97M-V": {"on_each_member's_sign": {"agree": 8, "disagree": 0}, "on_each_pair's_order": {"agree": 20, "disagree": 4, "too_close_to_tell": 4}, "mean_difference": 17.2, "mean_absolute_difference_as_percent_of_the_mean_size": 35.0, "mean_absolute_difference_in_changes_between_members_as_percent_of_their_mean_size": 38.8}, "ωB97M-V in C-PCM against ωB97M-V": {"on_each_member's_sign": {"agree": 8, "disagree": 0}, "on_each_pair's_order": {"agree": 25, "disagree": 0, "too_close_to_tell": 3}, "mean_difference": 8.11, "mean_absolute_difference_as_percent_of_the_mean_size": 16.5, "mean_absolute_difference_in_changes_between_members_as_percent_of_their_mean_size": 18.5}}}, {"quantity": "the free energy of the whole reaction with the neutral reagent, between separate molecules with no explicit water at 25 °C, in kJ/mol", "methods_and_checks": ["Each cluster is a free molecule, whose name gives the bond that breaks after a dash, or as atoms 1 and 2 of its SMILES, and one step's rate isn't a film's etch rate. The functionals' values are def2-TZVPD single points by PySCF 2.15.1, in SMD water unless another continuum is named, on B3LYP-D4's structures, which a learned potential proposed, and with B3LYP-D4's vibrations. Any CCSD(T) is Psi4 1.11's DLPNO, with MP2's correction to the basis limit and ωB97M-V's solvation. The separate reactants are the cluster alone, and the etchant with its waters, each at 1 mol/L but for water, which is pure.", "Against eight measured equilibria, ωB97M-V's net reactions are 28 kJ/mol (109%) too favourable for the four in which HF replaces a borate's OH, and 6 (47%) off on average for the rest.", {"for": ["HF"], "about": "Against the NBS tables (Wagman et al., J. Phys. Chem. Ref. Data 11, Suppl. 2, 1982), ωB97M-V in SMD hydrates a lone HF 14 kJ/mol (43%) too weakly, and a water 4 kJ/mol (16%) too strongly, which by itself makes the side with HF too high."}], "members": [{"member": "water", "ωB97M-V": -104.0, "PBE0-D3(BJ)": -86.8, "r²SCAN-D4": -102.6, "LC-ωPBE-D3(BJ)": -89.9, "CCSD(T)": -105.5, "ωB97M-V in C-PCM": -112.5}, {"member": "HF", "ωB97M-V": -115.7, "PBE0-D3(BJ)": -97.6, "r²SCAN-D4": -117.4, "LC-ωPBE-D3(BJ)": -99.4, "CCSD(T)": -119.9, "ωB97M-V in C-PCM": -121.8}, {"member": "H₂O₂, as an oxidant", "ωB97M-V": -499.6, "PBE0-D3(BJ)": -476.7, "r²SCAN-D4": -491.9, "LC-ωPBE-D3(BJ)": -489.9, "CCSD(T)": -513.4, "ωB97M-V in C-PCM": -503.7}, {"member": "peracetic acid, as an oxidant", "ωB97M-V": -503.0, "PBE0-D3(BJ)": -477.7, "r²SCAN-D4": -485.7, "LC-ωPBE-D3(BJ)": -494.3, "CCSD(T)": -514.0, "ωB97M-V in C-PCM": -505.2}], "agreement": {"margin": 4.0, "all methods": {"on_each_member's_sign": {"agree": 4, "disagree": 0}, "on_each_pair's_order": {"agree": 5, "disagree": 1}}, "PBE0-D3(BJ) against ωB97M-V": {"on_each_member's_sign": {"agree": 4, "disagree": 0}, "on_each_pair's_order": {"agree": 5, "disagree": 0, "too_close_to_tell": 1}, "mean_difference": 20.9, "mean_absolute_difference_as_percent_of_the_mean_size": 6.8, "mean_absolute_difference_in_changes_between_members_as_percent_of_their_mean_size": 1.8}, "r²SCAN-D4 against ωB97M-V": {"on_each_member's_sign": {"agree": 4, "disagree": 0}, "on_each_pair's_order": {"agree": 5, "disagree": 0, "too_close_to_tell": 1}, "mean_difference": 6.18, "mean_absolute_difference_as_percent_of_the_mean_size": 2.3, "mean_absolute_difference_in_changes_between_members_as_percent_of_their_mean_size": 4.0}, "LC-ωPBE-D3(BJ) against ωB97M-V": {"on_each_member's_sign": {"agree": 4, "disagree": 0}, "on_each_pair's_order": {"agree": 5, "disagree": 0, "too_close_to_tell": 1}, "mean_difference": 12.2, "mean_absolute_difference_as_percent_of_the_mean_size": 4.0, "mean_absolute_difference_in_changes_between_members_as_percent_of_their_mean_size": 1.7}, "CCSD(T) against ωB97M-V": {"on_each_member's_sign": {"agree": 4, "disagree": 0}, "on_each_pair's_order": {"agree": 5, "disagree": 0, "too_close_to_tell": 1}, "mean_difference": -7.62, "mean_absolute_difference_as_percent_of_the_mean_size": 2.5, "mean_absolute_difference_in_changes_between_members_as_percent_of_their_mean_size": 2.8}, "ωB97M-V in C-PCM against ωB97M-V": {"on_each_member's_sign": {"agree": 4, "disagree": 0}, "on_each_pair's_order": {"agree": 5, "disagree": 0, "too_close_to_tell": 1}, "mean_difference": -5.22, "mean_absolute_difference_as_percent_of_the_mean_size": 1.7, "mean_absolute_difference_in_changes_between_members_as_percent_of_their_mean_size": 1.3}}}]}